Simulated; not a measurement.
{"formula": "CdAlSbS", "space_group": "R3m", "property": "band gap under pressure", "method": {"name": "r²SCAN+rVV10, from cells of slightly less and more volume with the shape and atoms relaxed, at 0 K", "program": "dft", "known_error": "In our tests of r²SCAN on nine mostly stiff crystals without moments, the gap's dE/d ln V was on average 1.0 eV from the measured one and its dE/dP 7 meV per GPa, though a soft crystal's error per GPa can be many times that."}, "notes": ["The slopes leave out spin–orbit coupling, which can change them.", "The remaining notes are on the crystal's structure and ground state.", "Without spin–orbit coupling, a narrow gap in r²SCAN+rVV10 of a compound of Sb, Te, Hg or Tl can be too wide as well as too narrow.", "With spin–orbit coupling a gap in r²SCAN+rVV10 is usually too narrow, so it needn't be nearer the real one than the gap without."], "values": {"gap_slope_with_pressure_meV_per_GPa": 24.6, "gap_slope_with_log_volume_eV": -1.42, "least_direct_gap_slope_with_log_volume_eV": -1.42, "hydrostatic_bulk_modulus_GPa": 57.5}, "structure": {"cell": {"a": 4.267, "c": 20.548}, "sites": [["Cd", "3a", 0, 0, 0], ["Al", "3a", 0, 0, 0.4883], ["Sb", "3a", 0, 0, 0.8657], ["S", "3a", 0, 0, 0.3769]], "relaxed_in": "r²SCAN+rVV10", "starting_structure": "a calculated one, made by putting other elements into a structure from the Materials Project or the Crystallography Open Database and relaxing it with the learned potential PET-OMat"}, "ground_state": {"method": "r²SCAN+rVV10", "program": "dft", "energy_above_hull_meV_per_atom": 36, "band_gap_eV": 0.64, "band_gap_with_spin_orbit_eV": 0.44, "magnetic_order": "none"}, "notes_on_the_results": {"notes": ["With 2% less and more volume (steps of 0.02 in ln V), and the shape and atoms relaxed, the pressure changes by +1.20 and −1.10 GPa, which is a bulk modulus of 57.5 GPa. Each 1% of volume changes a by 0.35% and c by 0.30%.", "The r²SCAN+rVV10 gap changes by +26 meV when squeezed and by −30 meV when stretched, so dE/d ln V is −1.42 eV and dE/dP is 24.6 meV per GPa.", "The gap stays direct, so the least direct gap has nearly the same slope."]}, "run_times": {"this_property": ["r²SCAN+rVV10 relaxation in a fixed cell, 5 runs (4 atoms, 392 k-points): from 10 s (2 steps) to 16 s (4 steps) on 4 vCPUs (AMD EPYC), summing to 63 s.", "r²SCAN+rVV10 single point with band energies, 3 runs (4 atoms, bands at 39 k-points): from 7 s (242 k-points) to 7 s (196 k-points) on 4 vCPUs (AMD EPYC), summing to 21 s.", "Together these used 5.6 vCPU-minutes."]}}